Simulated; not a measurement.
{"formula": "ZnSiP2", "space_group": "I-42d", "property": "the electronic and static permittivities, Born charges and optical vibrations at Γ", "method": {"name": "the dielectric response, starting from the crystal as relaxed in r²SCAN0", "program": "our DFT code", "run_in": "r²SCAN0", "by_quantity": ["birefringence: r²SCAN0, of the electrons alone, at long wavelengths; in size", "refractive index: r²SCAN0, of the electrons alone, at long wavelengths"], "in_general": "Perturbation theory gives the electronic permittivity and, except in most magnets, the Born charges. Where it can't take the ground state's functional, another stands in. Harmonic vibrations give the ions' part. Against measurements, r²SCAN's electronic permittivity was typically 5% off (HSE06's 2%), at worst 31% high or 66% low, and the top frequency 3%. Across 120 crystals, r²SCAN's static permittivity was typically 4% off below 20, and 21% above. Our DFT code gives the electrons' response and force constants. A repeat uses VASP. Our own scripts take slopes where runs give only forces or Berry phases, impose symmetry and sum rules, find the modes, and apply Gonze and Lee's formulas.", "caveats": ["Our DFT code calculated the response to a field and the vibrations at Γ by perturbation theory in r²SCAN0, for the relaxed crystal. The force constants come from a coarser k-mesh than usual, and are corrected by the change that r²SCAN shows between the two. The field's k-mesh was a little too coarse. So the response is corrected by two thirds of the change that r²SCAN shows from that mesh to a converged one, since HSE06's electronic permittivity changed by about that share in our tests."]}, "structure": {"cell": {"a": 5.38, "c": 10.426}, "sites": [["Zn", "4a", 0, 0, 0], ["Si", "4b", 0, 0, 0.5], ["P", "8d", 0.2694, 0.25, 0.125]], "relaxed_in": "r²SCAN0", "starting_structure": "a calculated one from the Open Quantum Materials Database"}, "values": {"electronic_permittivity": 8.34, "static_permittivity": 10.1, "refractive_index": 2.888, "birefringence": 0.007, "lowest_optical_vibration_at_Γ_in_cm⁻¹": 111, "highest_vibration_at_Γ_without_the_longitudinal_shift_in_cm⁻¹": 509, "highest_vibration_at_Γ_with_the_longitudinal_shift_in_cm⁻¹": 534}, "notes_on_the_results": {"notes": ["Our DFT code calculated the response to a field and the vibrations at Γ by perturbation theory in r²SCAN0, for the relaxed crystal. The force constants come from a coarser k-mesh than usual, and are corrected by the change that r²SCAN shows between the two. The field's k-mesh was a little too coarse. So the response is corrected by two thirds of the change that r²SCAN shows from that mesh to a converged one, since HSE06's electronic permittivity changed by about that share in our tests. Uncorrected, its mean is 8.21.", "Electronic permittivity ε∞, with the ions held: 8.33 in the plane of a and b and 8.37 along c, with a mean of 8.34. Well below the gap and above the vibrations, the mean gives a refractive index of 2.888, and the birefringence is 0.007, with the higher index for a field along c.", "Born charges in e, as means over directions: Zn +1.71 (principal values +1.50, +1.81 and +1.81), Si +2.19, P −1.95.", "Static permittivity, with the ions free and the cell held: 10.1 in the plane of a and b and 10.0 along c, with a mean of 10.1. Of the 1.73 that the ions add to the mean, 0.54 comes from the vibration at 508 cm⁻¹ (kinetic energy 56% Si and 44% P), 0.30 from that at 353 cm⁻¹ (82% P and 14% Zn) and 0.25 from that at 509 cm⁻¹ (54% P and 46% Si). The lowest vibration that adds 0.1 or more is at 193 cm⁻¹ (38% Zn, 32% P and 30% Si), and adds 0.21. The polar vibrations' mean frequency, weighted by what each adds and taken over inverse squares, is 337 cm⁻¹.", "Optical vibrations at Γ, without the longitudinal shift, in cm⁻¹: 111* (×2), 138, 154*, 193* (×2), 270* (×2), 330* (×2), 333, 345, 347, 353*, 402, 475* (×2), 480, 508* (×2), 509*. Those marked * are infrared-active. The lowest one's kinetic energy is 75% Zn and 21% P, and the highest one's 54% P and 46% Si. With the field that a long polar wave brings, the highest frequency in any direction is 534 cm⁻¹, and that vibration's kinetic energy is 56% Si and 44% P."]}, "run_times": {"this_calculation": ["Our DFT code, r²SCAN0 DFPT Γ-point phonons with their ground state (8 atoms, 75 k-points): 8.2 min on 16 vCPUs (Intel Xeon).", "Our DFT code, r²SCAN DFPT Γ-point phonons with their ground state, 2 runs (8 atoms): 23 s (75 k-points) and 33 s (5×5×5 k-mesh) on 16 vCPUs (AMD EPYC).", "Our DFT code, r²SCAN0 single point (8 atoms, 32 k-points): 15 s on 16 vCPUs (AMD EPYC).", "Our DFT code, r²SCAN0 DFPT permittivity and Born charges with their ground state (8 atoms, 32 k-points): 99 s on 16 vCPUs (AMD EPYC).", "Our DFT code, r²SCAN0 DFPT permittivity and Born charges with their ground state (8 atoms, 147 k-points): 12 min on 32 vCPUs (AMD EPYC).", "Our DFT code, r²SCAN DFPT permittivity and Born charges with their ground state (8 atoms, 32 k-points): 43 s on 4 vCPUs (Intel Xeon).", "Our DFT code, r²SCAN DFPT permittivity and Born charges with their ground state, 2 runs (8 atoms): 28 s (147 k-points) and 45 s (5×5×5 k-mesh, 6×6×6 k-mesh for the field's response in a reduced basis) on 16 vCPUs (AMD EPYC).", "Together these used 9.6 vCPU-hours."]}}